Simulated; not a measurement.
{"step": "Al(iPr-amd)I2* → AlI2* + iPr-amd*", "abbreviations": {"iPr-amd": "N,N'-diisopropylacetamidinate, C8H17N2"}, "face": "Ni₂Al₃(10-11)", "about": "Part of a network of reactions for the thermal atomic layer deposition of Ni2Al3 on itself. The slab was cut from the crystal at rev-vdW-DF2's lattice (a = 4.023, c = 4.895 Å), and is 8.5 Å thick, with its lowest 56% of atoms held and Al outermost. In rev-vdW-DF2 it had the lowest surface energy of 27 endings of 9 low-index faces that aren't polar, each in its smallest cell, at chemical potentials midway between those of the film's equilibria with its two neighbouring solids. In rev-vdW-DF2's tests of this slab with Cl, CO and an adatom, a finer k-mesh than the energies' moved an energy of adsorption by up to 0.01 eV (0.9%), a wider cell (where the site was the same) by 0.01 eV (0.9%), and more held layers by 0.04 eV (2.9%), where the percentages are of those energies' mean size.", "method": "Plane-wave PAW DFT in our DFT code. rev-vdW-DF2 made the structures and vibrations, from starts that learned potentials proposed, and r²SCAN+rVV10, optB88-vdW and RPBE are single points on those structures. optB88-vdW is close kin to rev-vdW-DF2, so their agreement shows little, and RPBE has no dispersion, so it binds large fragments too weakly. A star marks what is adsorbed. Each fragment is alone in its cell on a clean face, where a film that grows is crowded and rough. Energies are electronic, with no zero-point energy unless they say so. The slab is Al96Ni48, with its lowest 80 atoms held, in a cell of 1.93 nm² by 27.5 Å, with a dipole correction. Its k-mesh is 2×2 shifted for structures and 3×3 for energies, which are extrapolated from a Gaussian smearing of 0.2 eV. Each energy had a search for lower electronic states. rev-vdW-DF2's also tested for a magnet, and the other methods have spin only where it found one. Wavenumbers are with the slab held still, so by the reduced mass the stretch of a bond to one of its atoms is too low, by up to about half where that atom is much the lighter. Reactants and products are each at their lowest found, and apart, from runs that aren't among those timed here. Free molecules and solids were relaxed in rev-vdW-DF2 too, in cells and meshes of their own, and each method has one cutoff for them and the slab. Atoms count as bonded within 1.22 times the sum of their covalent radii plus 0.1 Å, and hollows of different stacking aren't told apart.", "search": "The learned potential PET-MAD began 32 scans, and refined the lowest, which it also tried at 24 other places. Another learned potential climbed from 32 copies of the lowest tops. A second search began from a low pose of Al(iPr-amd)I2* that DFT had relaxed. DFT tried 3 of the lowest paths, and a lower one may exist. Moves between sites and conformers are taken to be faster than the step. One calculator jumped between all these structures, which is the likely cause of any warning on its trajectory's energy.", "known_errors": ["Against 15 barriers of small molecules on Ru, Rh, Ir and NiAl, derived from measurements (three are those of functionals that match molecular beams, one of them RPBE), the mean absolute error was 0.41 eV (46% of the mean size) in rev-vdW-DF2, 0.50 (55%) in r²SCAN+rVV10, 0.35 (39%) in optB88-vdW and 0.16 (18%) in RPBE. On average rev-vdW-DF2 put the 7 from the gas 0.56 eV (77%) too low, the 5 splittings on the surface 0.29 eV (31%) too low and the 3 recombinations 0.28 eV (22%) too high. In rev-vdW-DF2, 29 differences between them of over 0.2 eV (0.87 on average) were 58% off, and 86% had the right sign. So rev-vdW-DF2 missed our pass mark (0.2 eV and 25%, with differences under 50% off and 85% right in sign). RPBE met it. Trends between faces are barely tested. No measured case had a halogen, a precursor or a large ligand, or was on Mo or a silicide.", "In all 26 whole reactions that were checked against tabulated enthalpies (of metal halides, carbonyls and RuO₄), all four methods put the way from the gaseous precursor to the film too far uphill, by a mean 1.6 to 1.9 eV a molecule (47% to 57% of the mean size). Their spread doesn't show this error, and how it's shared among the steps is unknown.", "A random 162 steps were searched again on PET-MAD alone, about three times as hard and from another seed. In rev-vdW-DF2 its top was over 0.1 eV lower (about 14% of a typical barrier) in 24, and that much higher in 11. Only 10 of the lower ones were converged saddles that lead to the products, and those were at most 0.5 eV lower.", "As a test of the program alone, VASP made r²SCAN+rVV10 single points on the same structures for 1099 steps of smaller fragments without spin. Its barriers differed from our DFT code's by a mean 0.004 eV (0.6% of their mean size), and by at most 0.03."], "outcome": "On the lowest proposed path DFT couldn't converge this step's saddle, so the barrier is only an estimate, which may be too high or too low. The top is no stationary point: DFT relaxed it with its reacting coordinates held where PET-MAD's path was highest, and with springs on any other bond within the adsorbate that was about to part. ", "reaction_energy_eV": {"rev-vdW-DF2": -0.36, "r²SCAN+rVV10": -0.33, "optB88-vdW": -0.35, "RPBE": -1.24, "range": "0.91 eV, 160% of their mean size (0.03 eV without RPBE)", "signs": "agree"}, "in_rev-vdW-DF2": {"apart": {"Al(iPr-amd)I2*": "Al to 3 Al; C to 1 Al; N to 1 Al (×2); I to 1 Al (×2)", "AlI2*": "Al to 2 Al; I to 1 Al", "iPr-amd*": "N to 1 Al (×2)"}, "at_the_top": {"bonds_to_the_slab_Å": {"Al1–Al(s)": [2.62], "N7–Al(s)": [2.05], "N18–Al(s)": [2.08], "I29–Al(s)": [2.71], "I30–Al(s)": [2.69]}, "own_bonds_Å": {"C2–C6": 1.51, "C6–N7": 1.36, "N7–C8": 1.51, "C8–C10": 1.54, "C8–C14": 1.53, "C6–N18": 1.36, "N18–C19": 1.51, "C19–C21": 1.53, "C19–C25": 1.54, "Al1–I29": 3.11, "Al1–I30": 3.12}, "bader_charge_e": -2.02, "bader_charges_e": {"Al1": 0.49, "C2": 0.01, "C6": 0.91, "N7": -1.32, "C8": 0.31, "C10": 0.02, "C14": -0.0, "N18": -1.32, "C19": 0.3, "C21": 0.0, "C25": 0.01, "I29": -0.72, "I30": -0.72}, "work_function_eV": {"clean": 3.88, "with_it": 3.49}, "largest_move_of_a_slab_atom_Å": 0.38, "structure_Å": "Al1 0.00 0.00 2.41; C2 2.11 2.98 4.02; H3 1.74 4.00 4.05; H4 3.21 3.02 4.03; H5 1.78 2.46 4.93; C6 1.64 2.30 2.76; N7 2.42 1.36 2.17; C8 3.56 0.71 2.92; H9 3.75 -0.19 2.29; C10 3.23 0.17 4.32; H11 3.34 0.93 5.10; H12 2.21 -0.25 4.36; H13 3.93 -0.65 4.55; C14 4.87 1.50 2.93; H15 5.72 0.81 3.02; H16 4.98 2.09 2.01; H17 4.94 2.21 3.77; N18 0.43 2.62 2.23; C19 -0.59 3.39 3.02; H20 -1.51 3.21 2.43; C21 -0.38 4.91 3.03; H22 -1.35 5.42 3.17; H23 0.06 5.25 2.08; H24 0.28 5.25 3.84; C25 -0.89 2.88 4.44; H26 -0.22 3.30 5.20; H27 -0.84 1.78 4.49; H28 -1.92 3.17 4.70; I29 -3.08 0.05 2.80; I30 1.15 -2.88 2.79; Al(s) 0.03 0.00 -0.21; Al(s) 2.54 1.05 0.14; Al(s) 0.07 2.70 0.17; Al(s) -2.61 -0.26 0.16; Al(s) 0.76 -2.53 0.15"}}, "notes": ["Whatever has over nine atoms other than H is in a wider cell than the rest. Each energy is taken against its own cell's clean slab.", "In RPBE the reactant lies above the free molecule at this structure, so that method's rates here mean little.", "No barrier was sought between the gas and its adsorbed state."], "run_times": ["a search for a fragment's poses with the learned potential PET-MAD (174 atoms): 2,250 s on 16 vCPUs (AMD EPYC).", "a search for a step's saddles with the learned potential PET-MAD, 2 runs (174 atoms): 1,584 to 3,232 s each on 16 vCPUs (AMD EPYC).", "rev-vdW-DF2 search for a saddle and its ends in our DFT code, with the learned potential PET-MAD choosing the steps, 3 runs (174 atoms): 1,210 to 6,132 s each on 16 vCPUs (AMD EPYC, Intel Xeon).", "rev-vdW-DF2 relaxation of a slab in our DFT code (144 atoms): 128 s on 16 vCPUs (Intel Xeon).", "rev-vdW-DF2 single point on a slab in our DFT code, with a search for lower electronic states, 2 runs (144 atoms): 99 to 707 s each on 16 vCPUs (AMD EPYC, Intel Xeon).", "r²SCAN+rVV10 single point on a slab in our DFT code, with a search for lower electronic states, 2 runs (144 to 174 atoms): 380 to 405 s each on 16 vCPUs (AMD EPYC, Intel Xeon).", "optB88-vdW single point on a slab in our DFT code, with a search for lower electronic states, 2 runs (144 to 174 atoms): 102 to 160 s each on 16 vCPUs (AMD EPYC, Intel Xeon).", "RPBE single point on a slab in our DFT code, with a search for lower electronic states, 2 runs (144 to 174 atoms): 76 to 137 s each on 16 vCPUs (AMD EPYC, Intel Xeon).", "searches for saddles and their ends with a learned potential, and not DFT (174 atoms): 47 s on one shared H100.", "a run of our DFT code that needed more memory (174 atoms): 979 s on 16 vCPUs (Intel Xeon).", "rev-vdW-DF2 single point on a slab in our DFT code, with a search for lower electronic states (174 atoms): 341 s on 32 vCPUs (AMD EPYC).", "rev-vdW-DF2 force constants of an adsorbate by finite differences in our DFT code, 5 runs (174 atoms): 1,268 to 2,525 s each on 16 vCPUs (AMD EPYC, Intel Xeon)."]}